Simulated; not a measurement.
{"material": "amorphous SiO₂/largely crystalline HfO₂ with an oxide layer of 75% Nd and 25% Sm", "family": "dipole layers between amorphous silica and largely crystalline hafnia", "design": {"dopant": "Sm", "codopant": "Nd", "share": 75}, "added_cations_1e14_per_cm2": {"Nd": 5.44, "Sm": 1.81}, "method": "Learned potentials made this structure. NEP89 quenched the two films, and PET-MAD relaxed them, and then, with every mass set to 25 u, melted the middle of the stack at 5000 K, held it at 3200 K for 4.5 ps, cooled it to 1400 K in 9 ps and then to 100 K, and relaxed it. r²SCAN in our DFT code at 500 eV (PAW, Γ point, dipole correction) then relaxed it for up to 12 steps, towards 0.12 eV/Å. Atoms tagged 0 stayed where the potentials put them, and those tagged 2 moved as one body. The undoped stacks' and crystalline oxides' values were calculated beforehand in our DFT code, with the same PAW files. A threshold shift is the vacuum step of a blank, which is the same stack with a layer of HfO₂, less this stack's. The learned potential is poor for open 4f shells, so it melted La in place of Nd, and only the DFT relaxation tells the two apart. There Nd is trivalent, with its 4f electrons held in the core, so their levels are left out of the gap. The learned potential is poor for open 4f shells, so it melted Y in place of Sm, and only the DFT relaxation tells the two apart. There Sm is trivalent, with its 4f electrons held in the core, so their levels are left out of the gap.", "check_against_measurements": "This method missed its check: for six elements, differences between mean shifts were 0.32 V off, where 0.25 was allowed and predicting no change gives 0.44. That supports a large change's direction, and not its size. The other quantities are unchecked. No measured shift was compared for Nd. No measured shift was compared for Sm.", "limits": "There is no silicon channel, gate metal or fixed charge, and the layer was put at the interface by hand. The potentials have no explicit long-range electrostatics. PET-MAD's energies favour large dipoles more than r²SCAN's do, so it probably exaggerates differences between layers. The slab's free faces can set its gap. The melt's height is fixed by an assumed volume for each oxide, which the added thickness mostly repeats.", "note": "This is one small glass. Its step scatters from glass to glass by 0.6 to 1.2 V, depending on the layer, so only the mean of many is a prediction. A state's shares are as our DFT code divides it among the atoms, and another division would give other shares.", "caution": "Some of these results are doubtful; see the notes after them.", "zero_of_the_shifts": "The blank only adds HfO₂ to HfO₂, which should shift nothing, yet its vacuum step lies 0.26 ± 0.05 V from that of the stack with no layer, for an unknown cause. So the zero of these shifts is unsure by about that much, and those from the blank were mostly more negative than the measured ones.", "threshold_shift_of_all_cells_V": {"mean": -0.48, "standard_error": 0.07, "cells": 128, "mean_from_the_stack_with_no_layer": -0.215}, "r2SCAN": {"vacuum_step_hafnia_less_silica_eV": -1.076, "slab_gap_eV": 3.962, "highest_filled_state_shares": {"Si": 0.04, "O": 0.95, "Hf": 0.01, "Sm": 0.01, "Nd": 0.0}, "lowest_empty_state_shares": {"Si": 0.0, "O": 0.39, "Hf": 0.58, "Sm": 0.0, "Nd": 0.03}, "threshold_shift_V": -0.452, "largest_force_left_eV_per_angstrom": 0.089, "dopants": {"Nd": {"effective_coordination_number": 5.64, "oxygen_bond_angstrom": 2.411, "share_of_its_oxygens_on_Si": 0.31, "share_of_its_oxygens_on_Hf": 0.69}, "Sm": {"effective_coordination_number": 6.66, "oxygen_bond_angstrom": 2.415, "share_of_its_oxygens_on_Si": 0.54, "share_of_its_oxygens_on_Hf": 0.54}}, "Si_O_Si_bridges": 43, "oxygens_on_one_Si": 10, "O_O_bonds": 0}, "structure_from_the_learned_potentials": {"cell_angstrom": [10.5, 10.5, 29.0], "elements": "Si O O O O O O O O O Si O Si O O Si Si Si O O O O Si O O O O O Si O O Si O O O Si Si O O O O O O O O Si O Si O O Si Si Si O Si Si Si Si O O Si O O Si O O O Si O O Si O O O Hf Hf Hf O O Hf Hf O O O O Hf O O O Hf O O Hf O O O Hf O O Hf Hf Hf O Hf O O O O Hf O Hf O O O Hf Hf O O O O Hf O Hf O Hf O O O O Hf O O O O O O O Hf O O O O Hf Hf O Sm O O O O O O O O Nd O O Nd O Nd Nd Sm Nd Nd", "tags": "10111111100010110000100100100100111111000100100010111111100011001100011121121111111122221112121212122121122122222111212221212212122211211121122211111111111111111111", "positions_angstrom": [[7.883, 3.061, 13.53], [1.604, 3.578, 8.42], [8.917, 1.528, 9.647], [0.357, 5.247, 9.942], [8.797, 3.04, 14.931], [7.96, 9.648, 9.6], [6.811, 1.895, 13.852], [5.122, 4.273, 10.124], [5.436, 10.316, 10.442], [5.848, 6.997, 8.783], [1.526, 3.075, 6.887], [8.261, 9.441, 5.156], [9.514, 1.962, 11.092], [1.726, 1.472, 6.822], [9.765, 6.918, 11.617], [10.11, 6.678, 10.058], [8.939, 3.014, 5.802], [4.393, 4.19, 6.829], [9.164, 0.213, 7.279], [5.529, 4.785, 5.771], [3.818, 1.681, 9.657], [5.599, 0.946, 5.985], [9.341, 0.075, 5.661], [0.425, 8.886, 12.678], [7.541, 5.536, 7.34], [2.897, 3.779, 6.224], [8.585, 2.838, 12.075], [0.413, 10.182, 5.4], [8.28, 0.438, 8.6], [4.441, 8.845, 12.518], [4.138, 5.215, 8.062], [7.196, 8.347, 5.788], [2.643, 3.894, 10.76], [6.5, 7.955, 11.136], [0.689, 10.178, 10.254], [0.757, 10.267, 11.876], [1.487, 9.161, 9.253], [7.24, 4.543, 13.41], [1.435, 9.415, 7.64], [3.192, 10.084, 5.751], [8.231, 4.339, 5.099], [9.914, 0.705, 12.094], [5.116, 2.912, 7.525], [6.744, 0.899, 8.314], [8.666, 6.732, 9.303], [7.1, 5.345, 5.781], [7.702, 2.66, 6.826], [7.386, 6.855, 8.284], [2.985, 9.492, 9.822], [7.171, 6.848, 5.1], [1.223, 3.891, 9.952], [4.836, 5.776, 9.439], [4.086, 3.051, 10.627], [0.357, 2.773, 10.738], [4.161, 0.084, 9.474], [0.015, 7.277, 13.026], [6.841, 9.5, 10.786], [1.708, 10.411, 6.383], [7.702, 8.119, 7.318], [9.097, 1.572, 5.01], [5.995, 5.379, 14.036], [2.966, 6.084, 15.896], [4.488, 10.1, 7.98], [6.295, 1.896, 7.123], [0.746, 7.736, 9.499], [1.972, 0.446, 12.677], [5.653, 8.899, 5.806], [4.717, 10.113, 6.371], [10.487, 3.394, 6.313], [4.5, 2.461, 12.036], [5.05, 7.544, 11.847], [4.222, 6.688, 10.655], [4.656, 5.928, 23.989], [7.032, 10.142, 15.432], [5.106, 7.518, 19.814], [6.094, 9.431, 22.463], [0.043, 4.206, 19.267], [2.031, 4.377, 18.65], [6.118, 9.124, 20.358], [8.075, 1.089, 19.299], [1.913, 0.883, 19.67], [1.207, 6.261, 13.346], [3.556, 8.005, 18.583], [6.387, 5.996, 20.41], [2.214, 5.93, 23.938], [0.844, 2.43, 22.458], [9.906, 9.43, 23.989], [4.98, 0.681, 22.172], [7.129, 4.206, 17.513], [2.939, 7.938, 16.609], [1.265, 9.421, 20.213], [10.229, 7.68, 22.175], [6.473, 9.014, 16.994], [4.981, 7.679, 22.176], [6.273, 7.316, 18.23], [10.23, 4.181, 22.173], [2.093, 0.634, 14.69], [2.214, 2.43, 23.931], [8.83, 5.526, 19.124], [8.76, 4.178, 23.566], [6.097, 2.43, 22.468], [7.177, 4.23, 19.532], [9.906, 5.929, 23.989], [1.91, 7.518, 19.731], [6.435, 2.208, 20.069], [4.98, 4.179, 22.175], [2.256, 0.678, 21.976], [4.953, 2.497, 16.98], [0.845, 5.931, 22.463], [2.214, 9.434, 23.936], [3.508, 4.177, 23.564], [7.465, 2.432, 23.945], [7.508, 4.175, 21.982], [8.65, 1.426, 17.359], [3.25, 4.234, 20.114], [4.845, 1.658, 18.746], [7.508, 0.685, 21.982], [0.876, 2.574, 20.351], [7.507, 7.68, 21.981], [4.655, 9.429, 23.987], [3.508, 0.678, 23.561], [9.06, 9.901, 19.402], [6.094, 5.928, 22.465], [10.297, 0.463, 15.263], [3.509, 7.678, 23.565], [7.465, 9.433, 23.936], [8.406, 8.196, 17.083], [2.258, 4.181, 21.977], [3.479, 2.21, 20.155], [8.759, 7.679, 23.565], [9.908, 2.428, 23.986], [10.229, 0.679, 22.171], [3.54, 6.241, 20.322], [5.014, 4.099, 19.144], [4.655, 2.427, 23.99], [4.779, 8.476, 16.201], [1.906, 9.408, 15.77], [10.319, 2.299, 16.332], [7.465, 5.931, 23.938], [3.973, 0.83, 14.683], [0.714, 5.966, 20.334], [2.257, 7.679, 21.981], [0.845, 9.43, 22.461], [8.76, 0.679, 23.566], [5.344, 6.375, 12.958], [6.822, 1.778, 16.081], [10.222, 4.097, 17.255], [9.458, 7.476, 14.241], [1.51, 2.575, 15.148], [3.427, 0.286, 18.556], [6.4, 0.321, 18.086], [4.805, 4.386, 14.557], [7.231, 10.222, 12.172], [1.1, 7.663, 17.888], [8.367, 7.721, 19.818], [8.852, 2.947, 19.622], [0.811, 1.231, 17.906], [8.688, 9.756, 13.909], [6.552, 6.074, 15.402], [4.882, 4.917, 16.92], [8.604, 5.802, 16.465], [5.101, 0.53, 12.895], [2.546, 4.619, 14.074], [10.366, 9.592, 17.276]]}, "structure_after_r2SCAN": {"cell_angstrom": [10.5, 10.5, 29.0], "elements": "Si O O O O O O O O O Si O Si O O Si Si Si O O O O Si O O O O O Si O O Si O O O Si Si O O O O O O O O Si O Si O O Si Si Si O Si Si Si Si O O Si O O Si O O O Si O O Si O O O Hf Hf Hf O O Hf Hf O O O O Hf O O O Hf O O Hf O O O Hf O O Hf Hf Hf O Hf O O O O Hf O Hf O O O Hf Hf O O O O Hf O Hf O Hf O O O O Hf O O O O O O O Hf O O O O Hf Hf O Sm O O O O O O O O Nd O O Nd O Nd Nd Sm Nd Nd", "tags": "10111111100010110000100100100100111111000100100010111111100011001100011121121111111122221112121212122121122122222111212221212212122211211121122211111111111111111111", "positions_angstrom": [[7.888, 3.5, 13.089], [1.604, 3.578, 8.42], [8.927, 1.584, 9.552], [0.301, 5.244, 9.953], [8.738, 3.624, 14.51], [7.95, 9.652, 9.602], [6.838, 2.327, 13.371], [5.117, 4.364, 10.16], [5.45, 10.376, 10.429], [5.848, 6.997, 8.783], [1.526, 3.075, 6.887], [8.261, 9.441, 5.156], [9.547, 2.071, 10.959], [1.726, 1.472, 6.822], [9.72, 7.026, 11.56], [10.11, 6.71, 10.033], [8.939, 3.014, 5.802], [4.393, 4.19, 6.829], [9.164, 0.213, 7.279], [5.529, 4.785, 5.771], [3.854, 1.759, 9.679], [5.599, 0.946, 5.985], [9.341, 0.075, 5.661], [0.326, 9.037, 12.657], [7.541, 5.536, 7.34], [2.897, 3.779, 6.224], [8.707, 3.202, 11.726], [0.413, 10.182, 5.4], [8.28, 0.438, 8.6], [4.247, 8.924, 12.416], [4.138, 5.215, 8.062], [7.196, 8.347, 5.788], [2.644, 4.048, 10.733], [6.331, 7.967, 11.103], [0.592, 10.18, 10.198], [0.654, 10.385, 11.807], [1.473, 9.186, 9.251], [7.203, 4.965, 12.868], [1.435, 9.415, 7.64], [3.192, 10.084, 5.751], [8.231, 4.339, 5.099], [9.811, 0.834, 12.016], [5.116, 2.912, 7.525], [6.744, 0.899, 8.314], [8.674, 6.751, 9.274], [7.1, 5.345, 5.781], [7.702, 2.66, 6.826], [7.386, 6.855, 8.284], [2.949, 9.603, 9.821], [7.171, 6.848, 5.1], [1.232, 3.938, 9.931], [4.799, 5.824, 9.413], [4.062, 3.146, 10.646], [0.488, 2.7, 10.639], [4.163, 0.149, 9.47], [0.022, 7.398, 12.926], [6.816, 9.487, 10.778], [1.708, 10.411, 6.383], [7.702, 8.119, 7.318], [9.097, 1.572, 5.01], [6.006, 5.626, 13.73], [2.994, 6.423, 15.462], [4.488, 10.1, 7.98], [6.295, 1.896, 7.123], [0.785, 7.728, 9.48], [1.893, 0.613, 12.52], [5.653, 8.899, 5.806], [4.717, 10.113, 6.371], [10.487, 3.394, 6.313], [4.342, 2.626, 12.107], [4.814, 7.634, 11.707], [4.033, 6.809, 10.47], [4.465, 6.524, 23.534], [6.655, 10.673, 14.86], [4.969, 8.083, 19.348], [5.904, 10.027, 22.007], [-0.093, 4.791, 18.83], [1.899, 5.048, 18.276], [5.922, 9.716, 19.893], [7.903, 1.676, 18.789], [1.746, 1.457, 19.268], [1.267, 6.428, 13.121], [3.42, 8.393, 18.068], [6.29, 6.636, 19.967], [2.024, 6.526, 23.483], [0.654, 3.026, 22.002], [9.716, 10.026, 23.534], [4.789, 1.277, 21.716], [7.024, 4.697, 17.078], [2.785, 8.299, 16.131], [1.066, 9.972, 19.707], [10.038, 8.276, 21.719], [6.295, 9.614, 16.498], [4.79, 8.275, 21.72], [6.257, 7.928, 17.791], [10.04, 4.777, 21.718], [1.996, 1.084, 14.463], [2.024, 3.026, 23.475], [8.686, 6.142, 18.634], [8.57, 4.775, 23.111], [5.907, 3.026, 22.012], [7.049, 4.816, 19.09], [9.716, 6.526, 23.534], [1.76, 8.05, 19.287], [6.271, 2.793, 19.606], [4.79, 4.775, 21.72], [2.065, 1.274, 21.52], [4.613, 3.146, 16.753], [0.655, 6.527, 22.008], [2.024, 10.03, 23.48], [3.318, 4.774, 23.108], [7.275, 3.029, 23.49], [7.318, 4.772, 21.527], [8.454, 2.012, 16.884], [3.155, 4.849, 19.699], [4.659, 2.128, 18.377], [7.317, 1.281, 21.527], [0.701, 3.16, 19.907], [7.316, 8.276, 21.526], [4.465, 10.025, 23.531], [3.318, 1.274, 23.106], [8.817, 10.436, 18.91], [5.904, 6.525, 22.01], [10.18, 0.895, 14.986], [3.319, 8.274, 23.109], [7.274, 10.029, 23.48], [8.288, 8.96, 16.302], [2.068, 4.778, 21.521], [3.307, 2.818, 19.709], [8.569, 8.275, 23.11], [9.718, 3.024, 23.531], [10.038, 1.275, 21.716], [3.396, 6.854, 19.98], [4.928, 4.855, 18.782], [4.465, 3.023, 23.534], [4.619, 8.902, 15.774], [1.751, 9.842, 15.456], [10.14, 2.817, 15.884], [7.275, 6.527, 23.482], [3.876, 1.271, 14.623], [0.507, 6.581, 19.903], [2.067, 8.276, 21.525], [0.654, 10.026, 22.006], [8.57, 1.275, 23.11], [4.927, 6.373, 12.778], [6.479, 2.511, 15.606], [10.098, 4.616, 16.84], [9.499, 7.53, 14.18], [1.391, 3.057, 14.73], [3.266, 0.738, 18.245], [6.213, 0.9, 17.595], [5.094, 4.488, 14.48], [7.268, 10.13, 12.169], [0.932, 8.12, 17.448], [8.15, 8.284, 19.418], [8.699, 3.528, 19.179], [0.666, 1.767, 17.51], [8.669, 9.872, 13.948], [6.563, 6.537, 14.947], [4.869, 5.539, 16.576], [8.565, 6.346, 16.092], [5.138, 0.59, 12.923], [2.731, 4.845, 13.731], [10.314, 10.127, 17.018]]}, "notes_on_the_results": {"known_limit": "Where our DFT code holds a lanthanide's 4f shell in the core, it uses pslibrary's PAW files with an added f projector. That projector was set by agreement with VASP, so a repeat in VASP isn't wholly independent. "}, "run_times": ["melt and quench of 2 cells with the learned potential PET-MAD, 64 runs (164 atoms): 2,916 to 4,838 s each on 4 vCPUs (AMD EPYC, Intel Xeon).", "r²SCAN relaxation in our DFT code, 128 runs (164 atoms): 154 to 1,115 s each on 16 vCPUs (AMD EPYC, Intel Xeon).", "HSE06 single point in our DFT code, 4 runs (164 atoms): 474 to 1,267 s each on 16 vCPUs (AMD EPYC, Intel Xeon)."]}